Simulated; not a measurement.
{"formula": "TaIr2", "space_group": "Cmmm", "property": "Mössbauer parameters", "of": {"nucleus": "193Ir"}, "method": {"name": "r²SCAN", "program": "dft", "known_error": "These runs use's own PAW data, which differ from the ground state's."}, "notes": ["Spin–orbit coupling is left out, which can move the gradients at and beside Ta and Ir. In our tests it moved some heavy elements' by next to nothing, and Bi's in Bi₂Se₃ by over half."], "structure": {"cell": {"a": 3.924, "b": 12.035, "c": 3.866}, "sites": [["Ta", "4i", 0, 0.3434, 0], ["Ir", "2a", 0, 0, 0], ["Ir", "2c", 0.5, 0, 0.5], ["Ir", "4j", 0, 0.1657, 0.5]], "relaxed_in": "r²SCAN", "starting_structure": "a calculated one from the Open Quantum Materials Database"}, "values": {"sites": {"Ir1": {"isomer_shift_mm_per_s": 0.52, "quadrupole_splitting_mm_per_s": -0.88, "Vzz_1e21_V_per_m2": -5.59, "asymmetry": 0.31, "Vzz_axis": "along a"}, "Ir2": {"isomer_shift_mm_per_s": 0.58, "quadrupole_splitting_mm_per_s": -0.52, "Vzz_1e21_V_per_m2": -3.17, "asymmetry": 0.59, "Vzz_axis": "along c"}, "Ir3": {"isomer_shift_mm_per_s": 0.52, "quadrupole_splitting_mm_per_s": -0.62, "Vzz_1e21_V_per_m2": -3.95, "asymmetry": 0.3, "Vzz_axis": "along c"}}, "mean_isomer_shift_mm_per_s": 0.54}, "ground_state": {"method": "r²SCAN", "program": "dft", "energy_above_hull_meV_per_atom": 0, "magnetic_order": "none"}, "notes_on_the_results": {"notes": ["The parameters are for atoms at rest. Velocities are for the γ ray of 73 keV. The splitting has the sign of eQVzz, for the ground level's tabulated quadrupole moment Q of +751 mb (Stone, IAEA, INDC(NDS)-0833, 2021). A site's number counts its element's sites in the structure's order.", "By Löwdin's projections in the DFT code, Ir1's d orbitals hold 7.92 electrons, and dxy + dx²−y² − (dxz + dyz)/2 − dz² is +0.01, with z along the axis of Vzz; Ir2's d orbitals hold 7.93 electrons, and dxy + dx²−y² − (dxz + dyz)/2 − dz² is −0.02, with z along the axis of Vzz; Ir3's d orbitals hold 7.92 electrons, and dxy + dx²−y² − (dxz + dyz)/2 − dz² is −0.06, with z along the axis of Vzz. These counts move charge from anions to cations, so they compare only between sites with like neighbours, and to about 0.03 electron. A positive imbalance makes Vzz more positive, but uneven p orbitals, which aren't counted, often outweigh it.", "The isomer shift is against Ir metal, from the density at the nucleus by a straight line that is fitted to the measured shifts of 7 sites. So few sites make the known error itself unsure, and five of them are complex ions, which we calculated in salts of our own choice."]}, "run_times": {"this_property": ["r²SCAN single point with electric field gradients (6 atoms, 4,116 k-points): 1.9 min on 4 vCPUs (Intel Xeon).", "r²SCAN single point with electric field gradients on a coarser k-mesh as a check (6 atoms, 2,080 k-points): 1.8 min on 4 vCPUs (Intel Xeon).", "r²SCAN single point (6 atoms, 972 k-points): 16 s on 4 vCPUs (AMD EPYC).", "Together these used 16 vCPU-minutes."]}}